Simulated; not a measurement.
{"formula": "KCu3Te2", "space_group": "C2/m", "property": "large polarons", "method": {"name": "r²SCAN, by Fröhlich's model and Feynman's solution of it, from the band masses, the Born charges and the vibrations at Γ", "program": "dft", "known_error": "In our tests on six simple semiconductors and halides, the electrons' coupling lay within 20% of the value that follows from measurements in five (listed by Devreese, arXiv:cond-mat/0004497) and was half of it in CuCl (whose measured phonon we took from memory), and holes, edges of d or f bands and compounds of Pb, Bi or Po weren't tested."}, "notes": ["Spin–orbit coupling is left out. Where an edge is made of the levels of Te, other than s levels, it can change that carrier's mass severalfold, and the other values change with the mass.", "Masses are in electron masses, at the polar phonons' energy from each band edge, and α is the Fröhlich coupling. The model leaves out short-range forces, which can trap a carrier whatever its α.", "Here k is in the reciprocal vectors of the cell that is given.", "The remaining notes are on the crystal's structure and ground state.", "r²SCAN puts Cu's and Ag's filled d levels too high, so such a compound's gap is typically 0.6 to 1.1 eV too narrow, and can close."], "caution": "Some of these results are doubtful; see the notes after them.", "values": {"electron_frohlich_coupling": null, "electron_polaron_binding_meV": null, "electron_polaron_mass_m_e": null, "hole_frohlich_coupling": null, "hole_polaron_binding_meV": null, "hole_polaron_mass_m_e": null, "mean_longitudinal_polar_phonon_meV": null}, "structure": {"cell": {"a": 16.455, "b": 4.233, "c": 8.694, "beta": 111.02}, "sites": [["K", "4i", 0.1312, 0, 0.0438], ["Cu", "4i", 0.0863, 0, 0.4147], ["Cu", "4i", 0.3004, 0, 0.5227], ["Cu", "4i", 0.4173, 0, 0.4094], ["Te", "4i", 0.2034, 0, 0.6993], ["Te", "4i", 0.4782, 0, 0.7513]], "relaxed_in": "r²SCAN", "starting_structure": "a measured one from the Crystallography Open Database"}, "ground_state": {"method": "r²SCAN", "program": "dft", "energy_above_hull_meV_per_atom": 20, "magnetic_order": "none"}, "notes_on_the_results": {"notes": ["A polar vibration is so soft that the coupling depends on small errors in the forces. The lowest polar one lies at 18 cm⁻¹, and its kinetic energy is 96% Cu. Adding (2.5 meV)² to the square of each vibration's energy changes the coupling by more than our limit of 8%.", "ε∞ is 8.00 and ε₀ is 14.0, and 1/ε∞ − 1/ε₀, as a mean over directions, is 0.0523. The longitudinal polar modes that screen most lie between 6 and 20 meV. One mean stands for them only roughly. Of all this, only ε∞ counts as a value.", "Electrons, at Γ: the conductivity mass is 0.17, and α uses ⟨√m⟩² = 0.17. Summed over the polar modes, α is 0.73, and with a mean phonon of 13 meV the length √(ħ/2mω) is 41.8 Å. The polaron is bound by 9.3 meV, and its mass is 0.19. None of these numbers for the electrons counts as a value, since they rest on that soft vibration.", "Holes, at a point near k = (0.2, 0, −0.23): the conductivity mass is 0.38, and α uses ⟨√m⟩² = 0.70. Summed over the polar modes, α is 1.43, and with a mean phonon of 13 meV the length √(ħ/2mω) is 20.3 Å. The polaron is bound by 19.1 meV, and its mass is 0.64. With the band's anisotropy, the coupling is taken to add to the polaron's mass as α = 2.52 would in a round band. By direction and band, the masses run from about 0.14 to 3.4 or more, so one mass stands for them only roughly. None of these numbers for the holes counts as a value, since they rest on that soft vibration.", "The lowest vibration at Γ, at 18 cm⁻¹, is too near zero to tell whether the crystal would distort.", "With so narrow a calculated gap, ε∞ and a light band's mass can be far off, and the polarons' values with them."]}, "run_times": {"this_property": ["r²SCAN DFPT Γ-point phonons, permittivity and Born charges with their ground state (12 atoms, 96 k-points, further k-points of its own for the field's response): 2.1 min on 16 vCPUs (Intel Xeon).", "r²SCAN single point with band energies, 2 runs (12 atoms, 96 k-points): 23 s (bands at 105 k-points) and 35 s (bands at 197 k-points) on 16 vCPUs (Intel Xeon).", "r²SCAN single point with band energies (12 atoms, 96 k-points, bands at 1 k-point): 28 s on 4 vCPUs (Intel Xeon).", "Together these used 51 vCPU-minutes."]}}